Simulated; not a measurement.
{"formula": "CoMn4O8", "space_group": "R-3m", "property": "band gap and magnetic moments under pressure", "method": {"name": "r²SCAN+U (U = 2.3 eV on Co and 1.7 eV on Mn), from cells of slightly less and more volume with the shape and atoms relaxed, at 0 K", "program": "dft", "known_error": "In our tests of r²SCAN on nine mostly stiff crystals without moments, the gap's dE/d ln V was on average 1.0 eV from the measured one and its dE/dP 7 meV per GPa, though a soft crystal's error per GPa can be many times that, and those tests say nothing of a magnet's slopes."}, "notes": ["The remaining notes are on the crystal's structure and ground state.", "In our tests on oxides, the gap in r²SCAN with a U missed measured ones by 0.5 eV on average, and was about as often too wide as too narrow.", "r²SCAN+U can choose the wrong magnetic order, or give one to a crystal that really has none."], "caution": "Some of these results are doubtful; see the notes after them.", "structure": {"cell": {"a": 5.802, "c": 15.534}, "sites": [["Co", "3a", 0, 0, 0], ["Mn", "3b", 0, 0, 0.5], ["Mn", "9e", 0.5, 0, 0], ["O", "6c", 0, 0, 0.2708], ["O", "18h", 0.1535, 0.8465, 0.6013]], "relaxed_in": "r²SCAN+U (U = 2.3 eV on Co and 1.7 eV on Mn)", "starting_structure": "a calculated one from the Alexandria database"}, "values": {"gap_slope_with_pressure_meV_per_GPa": -64.8, "gap_slope_with_log_volume_eV": 6.57, "least_direct_gap_slope_with_log_volume_eV": null, "log_moment_slope_with_log_volume": 0.26, "hydrostatic_bulk_modulus_GPa": 101}, "ground_state": {"method": "r²SCAN+U", "program": "dft", "energy_above_hull_meV_per_atom": 66, "band_gap_eV": 1.13, "magnetic_order": "ferrimagnetic"}, "notes_on_the_results": {"notes": ["With 2% less and more volume (steps of 0.02 in ln V), and the shape and atoms relaxed, in the same magnetic order, the pressure changes by +2.11 and −1.94 GPa, which is a bulk modulus of 101 GPa. Each 1% of volume changes a by 0.20% and c by 0.60%.", "The r²SCAN+U gap changes by −133 meV when squeezed and by +130 meV when stretched, so dE/d ln V is 6.57 eV and dE/dP is −64.8 meV per GPa.", "The least direct gap changes by −71 meV when squeezed and by +20 meV when stretched. Those make no single slope. The squeezed side alone gives a dE/d ln V of 3.56 eV and the stretched side 1.00, and neither counts as a result.", "The integral of the spin density's size, which is 1.35 μB per atom, changes by −0.52% when squeezed and by +0.53% when stretched, so d ln m/d ln V is 0.26. The net moment doesn't change."]}, "run_times": {"this_property": ["r²SCAN+U relaxation in a fixed cell, 5 runs (13 atoms, 320 k-points, spin-polarised): from 8 s (2 steps) to 41 s (4 steps) on 16 vCPUs, summing to 1.7 min.", "r²SCAN+U single point with band energies, 3 runs (13 atoms, 320 k-points, bands at 37 k-points, spin-polarised): 7 to 17 s each on 16 vCPUs, summing to 40 s.", "Together these used 37 vCPU-minutes."]}}